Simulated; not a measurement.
{"formula": "MnCu5", "space_group": "C2/m", "property": "electric field gradients and quadrupole couplings", "method": {"name": "r²SCAN", "program": "dft", "known_error": "In our tests on 74 crystals, none a known magnet or with a U, 83 quadrupole couplings lay typically 10% from the measured ones, but small ones can be far off, and in four salts with nearly degenerate d orbitals Fe's Mössbauer splittings were mostly 1.6 to 3 times too large."}, "notes": ["The gradients are for atoms at rest. Vzz is the tensor's principal value of largest size. A coupling is the size of eQVzz/h, for the isotope's tabulated quadrupole moment Q (Stone, IAEA, INDC(NDS)-0833, 2021). A site's number counts its element's sites in the structure's order.", "The gradients are those of the magnetic state, whose order, uneven filling of the orbitals or slight distortion can give a site a gradient or an asymmetry that the structure's symmetry forbids. Where it makes a site's atoms differ, the largest is given. An NQR line leaves out the hyperfine field of that order, which would split it.", "The remaining notes are on the crystal's structure and ground state.", "r²SCAN can give a metal moments that are too large, or that the real one lacks, and can choose the wrong order."], "caution": "Some of these results are doubtful; see the notes after them.", "structure": {"cell": {"a": 4.462, "b": 7.7, "c": 4.451, "beta": 109.97}, "sites": [["Mn", "2a", 0, 0, 0], ["Cu", "2d", 0, 0.5, 0.5], ["Cu", "4g", 0, 0.3337, 0], ["Cu", "4h", 0, 0.1706, 0.5]], "relaxed_in": "r²SCAN", "starting_structure": "a calculated one from the Alexandria database"}, "values": {"sites": {"Mn": {"Vzz_1e21_V_per_m2": 1.36, "asymmetry": 0.38, "isotope": "55Mn", "quadrupole_coupling_size_MHz": 10.9, "highest_NQR_line_MHz": 3.18}, "Cu1": {"Vzz_1e21_V_per_m2": 2.19, "asymmetry": 0.39, "Vzz_axis": "towards a neighbouring Mn", "isotope": "63Cu", "quadrupole_coupling_size_MHz": 11.6, "highest_NQR_line_MHz": 5.96}, "Cu2": {"Vzz_1e21_V_per_m2": -0.64, "asymmetry": 0.54, "Vzz_axis": "at 30° to its shortest bond (to Cu)", "isotope": "63Cu", "quadrupole_coupling_size_MHz": 3.42, "highest_NQR_line_MHz": 1.79}, "Cu3": {"Vzz_1e21_V_per_m2": 0.7, "asymmetry": 0.78, "Vzz_axis": "at 90° to its shortest bond (to Cu)", "isotope": "63Cu", "quadrupole_coupling_size_MHz": 3.71, "highest_NQR_line_MHz": 2.04}}}, "ground_state": {"method": "r²SCAN", "program": "dft", "energy_above_hull_meV_per_atom": 26, "magnetic_order": "ferromagnetic"}, "notes_on_the_results": {"notes": ["By Löwdin's projections, Cu1's d orbitals hold 9.78 electrons, and dxy + dx²−y² − (dxz + dyz)/2 − dz² is +0.03, with z along the axis of Vzz; Cu2's d orbitals hold 9.77 electrons, and dxy + dx²−y² − (dxz + dyz)/2 − dz² is −0.01, with z along the axis of Vzz; Cu3's d orbitals hold 9.78 electrons, and dxy + dx²−y² − (dxz + dyz)/2 − dz² is +0.02, with z along the axis of Vzz. These counts move charge from anions to cations, so they compare only between sites with like neighbours, and to about 0.03 electron. A positive imbalance makes Vzz more positive, but uneven p orbitals, which aren't counted, often outweigh it.", "At Mn, a coarser mesh of k-points may change the gradient by up to a quarter, or by 0.04 × 10²¹ V/m² where it is small."]}, "run_times": {"this_property": ["r²SCAN single point with electric field gradients, 2 runs (6 atoms, spin-polarised): 72 s (14×14×14 k-mesh) and 2.4 min (18×18×18 k-mesh) on 16 vCPUs (AMD EPYC).", "r²SCAN single point (6 atoms, 1,452 k-points, spin-polarised): 56 s on 16 vCPUs (AMD EPYC).", "Together these used 73 vCPU-minutes."]}}